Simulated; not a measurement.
{"material": "IrTe₂ on GaSb(001)", "family": "metallic compounds on III–V and II–VI semiconductors", "design": {"semiconductor": "GaSb", "face": "(001)", "contact": "IrTe2"}, "name": "IrTe₂ on GaSb(001)", "semiconductor": "GaSb", "semiconductor_face": "(001)", "contact": "IrTe2", "contact_structure": "relaxed from COD 9009106", "contact_space_group": "P-3m1", "spin": "none, so any magnetic order is left out", "terminating_element": null, "segregated_element": null, "method": "Periodic cells of alternating semiconductor and contact, each with two interfaces and its own orientation of the contact, which takes the strain. The learned potential PET-MAD chose each cell's endings and arrangement. Our DFT code then relaxed all but the semiconductor's middle in r²SCAN (PAW, 480 eV). A barrier joins r²SCAN's Fermi level to the bulk's HSE06 band edges through the electrostatic potential in that middle, with spin–orbit coupling in the valence edge. It and the interface energy are means of the cell's two interfaces. The interface energy is against the bulk semiconductor and the strained contact, whose strain energy is the learned potential's, at the chemical potentials given, and against the pure element for any added atoms. A relaxation has settled once its forces are under 0.12 eV/Å and the next step promises under 0.03 eV, or once they are under 0.35 eV/Å and two steps have gained under 0.03 eV.", "check_against_measurements": {"summary": "This method failed its comparison with measurements on such contacts. Against 47 published barriers of cleanly laid contacts on III–V crystals, nearly all pure metals and two on an antimony-covered face, it was 0.30 eV off (root mean square), and 0.19 eV too low on average. The difference between two contacts on one crystal was 0.22 eV off, which is worse than the 0.17 eV of predicting none, though the difference between two semiconductors under one metal did beat that. These compounds, the ordered alloys and interface energies are unchecked. So these values are this method's, and aren't known to be a real contact's.", "properties": {}}, "notes": ["every interface is clean and at 0 K; the search lets the outer 3 to 4 Å of each crystal mix, which for a reactive metal can take up most or all of the contact, as that may be only 11 Å thick", "the search is short and can miss the lowest arrangement, and the barriers have no image lowering or band bending", "the k-mesh is shifted to leave out the zone's centre, so states at a band's very edge aren't sampled; a negative barrier means that the Fermi level lies in the band, and its size is rough", "VASP supplied the band edges' small steps from the k-mesh to the true extrema, and the spin–orbit shift"], "caution": "Some of these results are doubtful; see the notes after them.", "electron_barrier_eV": 0.55, "hole_barrier_eV": -0.01, "hse06_band_gap_eV": 0.54, "interface_energy_J_per_m2": 0.64, "values_are": "means over the cells", "cells_without_a_result": 0, "barrier_standard_error_eV": 0.08, "barrier_standard_error_is": "from the difference between a cell's two interfaces", "chemical_potentials_against_the_elements_eV": {"Ga": -0.23, "Sb": -0.23, "Ir": -0.46, "Te": -0.23}, "cells": [{"contact_face": "(10-10)", "contact_strains_percent": [4.9, -2.0], "area_angstrom2": 112.8, "formula": "Ga55Ir15Sb48Te38", "electron_barrier_eV": 0.51, "hole_barrier_eV": 0.03, "interface_energy_J_per_m2": 0.46, "rough_electron_barriers_at_the_semiconductors_upper_and_lower_faces_from_the_field_in_its_middle_eV": [0.66, 0.36], "k_mesh": [4, 2, 1], "largest_force_eV_per_angstrom": 0.183, "relaxation_settled": true, "thickest_mixed_layer_angstrom": 1.0, "contact_atoms": 53, "contact_atoms_over_3.6_angstrom_from_the_semiconductors": 31, "structure_from_the_learned_potential": {"lattice_angstrom": [[4.336, 8.672, 0.0], [-8.672, 8.672, 0.0], [-2.23, 1.955, 38.942]], "species": ["Ir", "Ir", "Ir", "Ir", "Ir", "Te", "Te", "Te", "Te", "Te", "Ga", "Te", "Te", "Te", "Te", "Ga", "Ga", "Ga", "Ga", "Ga", "Ga", "Sb", "Sb", "Sb", "Sb", "Sb", "Sb", "Ga", "Ga", "Ga", "Ga", "Ga", "Ga", "Sb", "Sb", "Sb", "Sb", "Sb", "Sb", "Ga", "Ga", "Ga", "Ga", "Ga", "Ga", "Sb", "Sb", "Sb", "Sb", "Sb", "Sb", "Ga", "Ga", "Ga", "Ga", "Ga", "Ga", "Sb", "Sb", "Sb", "Sb", "Sb", "Sb", "Ga", "Ga", "Ga", "Ga", "Ga", "Ga", "Sb", "Sb", "Sb", "Sb", "Sb", "Sb", "Ga", "Ga", "Ga", "Ga", "Ga", "Ga", "Sb", "Sb", "Sb", "Sb", "Sb", "Sb", "Ga", "Ga", "Ga", "Ga", "Ga", "Ga", "Sb", "Sb", "Sb", "Sb", "Sb", "Sb", "Ga", "Ga", "Ga", "Ga", "Ga", "Ga", "Sb", "Sb", "Sb", "Sb", "Sb", "Sb", "Ga", "Ga", "Ga", "Ga", "Ga", "Te", "Te", "Ga", "Te", "Te", "Te", "Te", "Te", "Te", "Te", "Ir", "Ir", "Ir", "Ir", "Ir", "Te", "Te", "Te", "Te", "Te", "Te", "Te", "Te", "Te", "Te", "Ir", "Ir", "Ir", "Ir", "Ir", "Te", "Te", "Te", "Te", "Te", "Te", "Te", "Te", "Te", "Te"], "cartesian_positions_angstrom": [[0.962, 10.998, -15.171], [0.043, 4.435, -15.008], [-5.997, 7.709, -15.211], [-4.93, 14.59, -15.164], [-2.554, 9.217, -15.167], [-6.184, 12.402, -14.336], [-0.089, 8.726, -14.488], [-2.505, 14.051, -14.261], [-3.616, 7.011, -14.164], [-0.916, 2.164, -13.964], [-7.117, 9.293, -13.73], [-3.615, 10.705, -13.123], [-0.227, 5.907, -12.792], [3.642, 7.277, -12.928], [0.13, 11.965, -12.816], [-6.123, 10.808, -11.923], [-2.515, 6.592, -11.625], [-2.696, 15.056, -11.735], [-2.134, 2.332, -11.52], [-1.823, 10.918, -11.325], [1.86, 6.442, -11.242], [-6.458, 8.623, -10.22], [-2.063, 8.669, -9.979], [-6.455, 12.831, -10.01], [2.083, 8.772, -9.956], [-2.174, 4.464, -9.923], [-2.238, 13.092, -9.912], [-8.612, 8.668, -8.566], [-4.341, 8.656, -8.55], [0.042, 4.321, -8.447], [-4.364, 4.382, -8.413], [-4.373, 12.978, -8.366], [0.005, 8.684, -8.331], [0.002, 2.135, -6.934], [0.028, 6.479, -6.886], [-0.018, 10.881, -6.879], [-4.332, 6.545, -6.904], [-4.343, 10.782, -6.909], [-4.341, 15.203, -6.926], [-2.168, 15.176, -5.366], [-6.504, 10.84, -5.366], [2.168, 6.504, -5.366], [2.168, 10.84, -5.366], [-2.168, 6.504, -5.366], [-2.168, 10.84, -5.366], [-6.504, 8.672, -3.833], [-6.504, 13.008, -3.833], [2.168, 8.672, -3.833], [-2.168, 4.336, -3.833], [-2.168, 8.672, -3.833], [-2.168, 13.008, -3.833], [0.0, 13.008, -2.3], [-4.336, 8.672, -2.3], [-4.336, 13.008, -2.3], [4.336, 8.672, -2.3], [0.0, 4.336, -2.3], [0.0, 8.672, -2.3], [-4.336, 6.504, -0.766], [-4.336, 10.84, -0.766], [-4.336, 15.176, -0.766], [0.0, 2.168, -0.766], [0.0, 6.504, -0.766], [0.0, 10.84, -0.766], [2.168, 10.84, 0.766], [-2.168, 6.504, 0.766], [-2.168, 10.84, 0.766], [-2.168, 15.176, 0.766], [-6.504, 10.84, 0.766], [2.168, 6.504, 0.766], [-2.168, 4.336, 2.3], [-2.168, 8.672, 2.3], [-2.168, 13.008, 2.3], [-6.504, 8.672, 2.3], [-6.504, 13.008, 2.3], [2.168, 8.672, 2.3], [4.336, 8.672, 3.833], [0.0, 4.336, 3.833], [0.0, 8.672, 3.833], [0.0, 13.008, 3.833], [-4.336, 8.672, 3.833], [-4.336, 13.008, 3.833], [0.0, 2.168, 5.366], [0.0, 6.504, 5.366], [0.0, 10.84, 5.366], [-4.336, 6.504, 5.366], [-4.336, 10.84, 5.366], [-4.336, 15.176, 5.366], [-2.152, 15.153, 6.961], [-6.493, 10.878, 6.922], [2.17, 6.48, 6.92], [2.17, 10.733, 6.872], [-2.186, 6.531, 6.893], [-2.177, 10.929, 6.877], [-2.202, 4.264, 8.294], [-2.23, 8.768, 8.371], [-6.431, 8.718, 8.44], [2.173, 8.616, 8.481], [-6.505, 13.022, 8.532], [-2.187, 12.977, 8.55], [-0.087, 8.801, 9.905], [-0.123, 4.321, 9.907], [-8.593, 8.651, 9.954], [0.1, 12.765, 9.979], [-4.305, 8.803, 10.095], [-4.381, 13.036, 10.194], [-0.82, 6.574, 11.199], [-3.756, 6.419, 11.27], [-3.664, 15.234, 11.443], [-0.157, 2.201, 11.449], [-0.176, 10.725, 11.692], [-4.394, 10.869, 11.89], [2.104, 9.98, 12.874], [3.295, 7.804, 12.997], [-6.783, 10.64, 13.058], [-4.122, 5.578, 13.764], [-0.462, 6.742, 13.765], [-7.48, 8.417, 14.423], [-0.985, 12.028, 14.659], [-3.582, 11.219, 14.544], [-1.78, 4.724, 14.74], [1.928, 6.355, 14.694], [1.574, 3.142, 15.462], [-1.171, 8.405, 15.685], [2.238, 10.181, 15.638], [-3.754, 13.891, 16.004], [-4.633, 6.914, 15.952], [0.364, 1.057, 16.577], [-4.759, 11.548, 16.68], [1.267, 7.929, 16.738], [-2.241, 6.241, 16.945], [-1.372, 13.373, 16.96], [0.128, 5.887, 18.084], [-2.454, 11.14, 17.976], [3.642, 7.616, 17.818], [-3.344, 4.16, 18.118], [-5.931, 9.433, 17.778], [-5.435, 12.642, 19.068], [0.726, 9.194, 19.031], [-1.994, 14.512, 19.308], [-0.205, 2.253, 18.922], [-2.819, 7.569, 19.179], [3.115, 8.777, 20.206], [-3.945, 5.466, 20.382], [-6.552, 10.512, 20.169], [-0.46, 7.193, 20.312], [-3.085, 12.291, 20.3], [1.942, 6.697, 21.395], [-0.657, 11.926, 21.407], [-7.562, 8.386, 21.378], [-1.623, 5.147, 21.609], [-4.21, 10.127, 21.364], [-3.645, 13.34, 22.66], [2.485, 9.983, 22.455], [-4.583, 6.578, 22.758], [1.586, 3.048, 22.49], [-0.937, 8.371, 22.719]]}, "structure_relaxed_in_r2scan": {"lattice_angstrom": [[4.336, 8.672, 0.0], [-8.672, 8.672, 0.0], [-2.38, 2.301, 38.888]], "species": ["Ir", "Ir", "Ir", "Ir", "Ir", "Te", "Te", "Te", "Te", "Te", "Ga", "Te", "Te", "Te", "Te", "Ga", "Ga", "Ga", "Ga", "Ga", "Ga", "Sb", "Sb", "Sb", "Sb", "Sb", "Sb", "Ga", "Ga", "Ga", "Ga", "Ga", "Ga", "Sb", "Sb", "Sb", "Sb", "Sb", "Sb", "Ga", "Ga", "Ga", "Ga", "Ga", "Ga", "Sb", "Sb", "Sb", "Sb", "Sb", "Sb", "Ga", "Ga", "Ga", "Ga", "Ga", "Ga", "Sb", "Sb", "Sb", "Sb", "Sb", "Sb", "Ga", "Ga", "Ga", "Ga", "Ga", "Ga", "Sb", "Sb", "Sb", "Sb", "Sb", "Sb", "Ga", "Ga", "Ga", "Ga", "Ga", "Ga", "Sb", "Sb", "Sb", "Sb", "Sb", "Sb", "Ga", "Ga", "Ga", "Ga", "Ga", "Ga", "Sb", "Sb", "Sb", "Sb", "Sb", "Sb", "Ga", "Ga", "Ga", "Ga", "Ga", "Ga", "Sb", "Sb", "Sb", "Sb", "Sb", "Sb", "Ga", "Ga", "Ga", "Ga", "Ga", "Te", "Te", "Ga", "Te", "Te", "Te", "Te", "Te", "Te", "Te", "Ir", "Ir", "Ir", "Ir", "Ir", "Te", "Te", "Te", "Te", "Te", "Te", "Te", "Te", "Te", "Te", "Ir", "Ir", "Ir", "Ir", "Ir", "Te", "Te", "Te", "Te", "Te", "Te", "Te", "Te", "Te", "Te"], "cartesian_positions_angstrom": [[0.962, 10.82, -15.114], [0.06, 4.215, -15.023], [-5.964, 7.548, -15.241], [-4.897, 14.405, -15.145], [-2.546, 9.151, -15.02], [-6.196, 12.258, -14.232], [-0.264, 8.893, -13.735], [-2.499, 13.95, -14.208], [-3.625, 6.946, -14.058], [-0.908, 2.003, -13.9], [-6.912, 9.322, -13.853], [-3.622, 10.711, -13.068], [-0.214, 5.966, -13.036], [3.608, 7.184, -12.958], [0.172, 11.984, -12.811], [-6.09, 10.83, -11.79], [-2.441, 6.562, -11.595], [-2.756, 15.029, -11.727], [-2.127, 2.289, -11.468], [-1.807, 10.921, -11.275], [1.81, 6.404, -11.285], [-6.493, 8.596, -10.232], [-2.066, 8.659, -9.949], [-6.48, 12.852, -9.957], [2.041, 8.722, -9.961], [-2.123, 4.442, -9.906], [-2.218, 13.106, -9.89], [-8.652, 8.666, -8.581], [-4.356, 8.681, -8.554], [0.045, 4.331, -8.384], [-4.333, 4.407, -8.416], [-4.363, 13.006, -8.354], [-0.005, 8.693, -8.307], [-0.007, 2.121, -6.93], [0.027, 6.495, -6.862], [-0.017, 10.902, -6.879], [-4.33, 6.566, -6.908], [-4.351, 10.801, -6.913], [-4.339, 15.222, -6.921], [-2.168, 15.176, -5.366], [-6.504, 10.84, -5.366], [2.168, 6.504, -5.366], [2.168, 10.84, -5.366], [-2.168, 6.504, -5.366], [-2.168, 10.84, -5.366], [-6.504, 8.672, -3.833], [-6.504, 13.008, -3.833], [2.168, 8.672, -3.833], [-2.168, 4.336, -3.833], [-2.168, 8.672, -3.833], [-2.168, 13.008, -3.833], [0.0, 13.008, -2.3], [-4.336, 8.672, -2.3], [-4.336, 13.008, -2.3], [4.336, 8.672, -2.3], [0.0, 4.336, -2.3], [0.0, 8.672, -2.3], [-4.336, 6.504, -0.766], [-4.336, 10.84, -0.766], [-4.336, 15.176, -0.766], [0.0, 2.168, -0.766], [0.0, 6.504, -0.766], [0.0, 10.84, -0.766], [2.168, 10.84, 0.766], [-2.168, 6.504, 0.766], [-2.168, 10.84, 0.766], [-2.168, 15.176, 0.766], [-6.504, 10.84, 0.766], [2.168, 6.504, 0.766], [-2.168, 4.336, 2.3], [-2.168, 8.672, 2.3], [-2.168, 13.008, 2.3], [-6.504, 8.672, 2.3], [-6.504, 13.008, 2.3], [2.168, 8.672, 2.3], [4.336, 8.672, 3.833], [0.0, 4.336, 3.833], [0.0, 8.672, 3.833], [0.0, 13.008, 3.833], [-4.336, 8.672, 3.833], [-4.336, 13.008, 3.833], [0.0, 2.168, 5.366], [0.0, 6.504, 5.366], [0.0, 10.84, 5.366], [-4.336, 6.504, 5.366], [-4.336, 10.84, 5.366], [-4.336, 15.176, 5.366], [-2.152, 15.142, 6.959], [-6.491, 10.866, 6.911], [2.172, 6.472, 6.912], [2.172, 10.71, 6.865], [-2.186, 6.512, 6.896], [-2.178, 10.925, 6.87], [-2.207, 4.235, 8.282], [-2.23, 8.763, 8.352], [-6.432, 8.707, 8.427], [2.19, 8.6, 8.481], [-6.496, 13.008, 8.505], [-2.182, 12.965, 8.552], [-0.082, 8.782, 9.872], [-0.109, 4.291, 9.861], [-8.577, 8.62, 9.958], [0.1, 12.748, 9.98], [-4.305, 8.785, 10.068], [-4.381, 13.016, 10.163], [-0.807, 6.544, 11.133], [-3.72, 6.406, 11.239], [-3.626, 15.172, 11.455], [-0.143, 2.193, 11.432], [-0.141, 10.683, 11.702], [-4.386, 10.838, 11.854], [2.146, 9.951, 12.872], [3.34, 7.758, 12.965], [-6.768, 10.632, 13.035], [-4.071, 5.538, 13.727], [-0.434, 6.733, 13.697], [-7.48, 8.457, 14.459], [-0.998, 12.026, 14.633], [-3.586, 11.093, 14.538], [-1.735, 4.76, 14.791], [1.947, 6.384, 14.714], [1.606, 3.164, 15.441], [-1.158, 8.358, 15.67], [2.281, 10.175, 15.656], [-3.688, 13.827, 15.882], [-4.639, 6.816, 15.967], [0.4, 1.102, 16.613], [-4.756, 11.568, 16.663], [1.261, 7.94, 16.75], [-2.245, 6.259, 16.953], [-1.357, 13.303, 16.989], [0.127, 5.892, 18.08], [-2.509, 11.12, 18.031], [3.644, 7.678, 17.858], [-3.354, 4.157, 18.144], [-5.879, 9.465, 17.822], [-5.482, 12.792, 18.937], [0.694, 9.173, 19.023], [-2.085, 14.427, 19.27], [-0.107, 2.261, 18.971], [-2.869, 7.532, 19.18], [3.087, 8.86, 20.198], [-4.06, 5.431, 20.381], [-6.348, 10.662, 20.193], [-0.5, 7.174, 20.315], [-3.282, 12.254, 20.32], [1.897, 6.805, 21.411], [-0.849, 11.989, 21.486], [-7.58, 8.586, 21.367], [-1.726, 5.198, 21.602], [-4.184, 10.176, 21.657], [-3.774, 13.502, 22.626], [2.367, 10.105, 22.399], [-4.694, 6.651, 22.686], [1.544, 3.197, 22.438], [-1.022, 8.463, 22.562]]}}, {"contact_face": "(10-11)", "contact_strains_percent": [3.3, -5.9], "area_angstrom2": 75.2, "formula": "Ga33Ir11Sb28Te30", "electron_barrier_eV": 0.53, "hole_barrier_eV": 0.01, "interface_energy_J_per_m2": 0.65, "rough_electron_barriers_at_the_semiconductors_upper_and_lower_faces_from_the_field_in_its_middle_eV": [0.47, 0.58], "k_mesh": [4, 4, 1], "largest_force_eV_per_angstrom": 0.106, "relaxation_settled": true, "thickest_mixed_layer_angstrom": 0.9, "contact_atoms": 41, "contact_atoms_over_3.6_angstrom_from_the_semiconductors": 26, "structure_from_the_learned_potential": {"lattice_angstrom": [[8.672, 0.0, 0.0], [0.0, 8.672, 0.0], [0.229, 1.38, 37.81]], "species": ["Te", "Te", "Te", "Te", "Te", "Te", "Te", "Ga", "Te", "Ir", "Te", "Ir", "Te", "Te", "Te", "Ga", "Ga", "Ga", "Ga", "Sb", "Sb", "Sb", "Sb", "Ga", "Ga", "Ga", "Ga", "Sb", "Sb", "Sb", "Sb", "Ga", "Ga", "Ga", "Ga", "Sb", "Sb", "Sb", "Sb", "Ga", "Ga", "Ga", "Ga", "Sb", "Sb", "Sb", "Sb", "Ga", "Ga", "Ga", "Ga", "Sb", "Sb", "Sb", "Sb", "Ga", "Ga", "Ga", "Ga", "Sb", "Sb", "Sb", "Sb", "Ga", "Ga", "Ga", "Ga", "Sb", "Sb", "Sb", "Sb", "Ga", "Ga", "Ga", "Ga", "Te", "Te", "Te", "Te", "Te", "Ir", "Te", "Ir", "Ir", "Te", "Te", "Te", "Te", "Te", "Te", "Ir", "Ir", "Ir", "Te", "Te", "Te", "Te", "Te", "Te", "Ir", "Ir", "Ir"], "cartesian_positions_angstrom": [[0.999, 6.361, -16.866], [6.74, 0.444, -16.791], [3.122, 4.218, -17.122], [8.357, 3.145, -16.762], [2.748, 0.383, -16.709], [5.884, 6.317, -16.557], [2.943, 3.406, -14.334], [0.146, 3.61, -14.072], [5.682, 0.437, -14.057], [3.065, 0.807, -14.125], [6.072, 3.84, -13.805], [5.938, 6.495, -13.768], [3.303, 6.837, -13.69], [-0.054, 6.303, -13.361], [0.525, 1.074, -13.278], [5.553, 2.5, -11.411], [3.144, 1.649, -11.715], [6.36, 6.604, -11.407], [2.054, 6.402, -11.355], [2.2, 4.051, -10.169], [6.458, 4.462, -9.855], [6.525, 0.206, -10.06], [2.217, -0.067, -9.89], [0.081, 4.31, -8.508], [4.235, 4.352, -8.431], [8.652, 0.058, -8.446], [4.428, 8.625, -8.417], [4.331, 6.49, -6.869], [4.331, 2.159, -6.905], [0.012, 6.506, -6.948], [0.003, 2.196, -6.888], [6.504, 2.168, -5.366], [6.504, 6.504, -5.366], [2.168, 2.168, -5.366], [2.168, 6.504, -5.366], [6.504, 4.336, -3.833], [6.504, 8.672, -3.833], [2.168, 4.336, -3.833], [2.168, 8.672, -3.833], [0.0, 0.0, -2.3], [0.0, 4.336, -2.3], [4.336, 0.0, -2.3], [4.336, 4.336, -2.3], [0.0, 2.168, -0.766], [0.0, 6.504, -0.766], [4.336, 2.168, -0.766], [4.336, 6.504, -0.766], [2.168, 6.504, 0.766], [2.168, 2.168, 0.766], [6.504, 6.504, 0.766], [6.504, 2.168, 0.766], [2.168, 8.672, 2.3], [2.168, 4.336, 2.3], [6.504, 8.672, 2.3], [6.504, 4.336, 2.3], [4.336, 4.336, 3.833], [4.336, 0.0, 3.833], [0.0, 4.336, 3.833], [0.0, 0.0, 3.833], [4.336, 6.504, 5.366], [4.336, 2.168, 5.366], [0.0, 6.504, 5.366], [0.0, 2.168, 5.366], [6.519, 2.249, 6.914], [6.474, 6.526, 6.891], [2.158, 2.164, 6.947], [2.193, 6.408, 6.903], [6.64, 8.711, 8.395], [2.311, 8.587, 8.399], [1.855, 4.316, 8.519], [6.453, 4.413, 8.503], [4.115, 4.212, 9.841], [0.125, 7.97, 9.844], [4.531, 8.53, 9.996], [8.371, 5.546, 10.097], [4.303, 2.1, 11.591], [4.412, 6.202, 11.664], [7.07, 2.933, 11.984], [1.44, 0.354, 12.017], [6.963, 8.117, 12.179], [6.982, 5.552, 12.481], [0.916, 5.031, 12.473], [2.448, 6.968, 13.446], [8.189, 1.15, 13.716], [4.046, 8.619, 14.862], [1.152, 2.835, 14.995], [6.994, 5.743, 15.049], [0.693, 7.95, 15.167], [3.49, 5.251, 15.233], [6.534, 1.978, 15.565], [5.149, 6.841, 16.537], [7.974, 3.885, 16.599], [2.236, 0.965, 16.592], [0.968, 5.506, 17.863], [3.856, 2.639, 17.934], [6.748, 8.451, 17.906], [3.378, 7.899, 18.221], [6.179, 5.049, 18.274], [0.438, 2.056, 18.224], [7.941, 6.638, 19.623], [2.007, 3.713, 19.596], [4.949, 0.854, 19.604]]}, "structure_relaxed_in_r2scan": {"lattice_angstrom": [[8.672, 0.0, 0.0], [0.0, 8.672, 0.0], [0.14, 1.39, 37.831]], "species": ["Te", "Te", "Te", "Te", "Te", "Te", "Te", "Ga", "Te", "Ir", "Te", "Ir", "Te", "Te", "Te", "Ga", "Ga", "Ga", "Ga", "Sb", "Sb", "Sb", "Sb", "Ga", "Ga", "Ga", "Ga", "Sb", "Sb", "Sb", "Sb", "Ga", "Ga", "Ga", "Ga", "Sb", "Sb", "Sb", "Sb", "Ga", "Ga", "Ga", "Ga", "Sb", "Sb", "Sb", "Sb", "Ga", "Ga", "Ga", "Ga", "Sb", "Sb", "Sb", "Sb", "Ga", "Ga", "Ga", "Ga", "Sb", "Sb", "Sb", "Sb", "Ga", "Ga", "Ga", "Ga", "Sb", "Sb", "Sb", "Sb", "Ga", "Ga", "Ga", "Ga", "Te", "Te", "Te", "Te", "Te", "Ir", "Te", "Ir", "Ir", "Te", "Te", "Te", "Te", "Te", "Te", "Ir", "Ir", "Ir", "Te", "Te", "Te", "Te", "Te", "Te", "Ir", "Ir", "Ir"], "cartesian_positions_angstrom": [[0.949, 6.392, -16.98], [6.743, 0.446, -16.813], [3.106, 4.239, -17.096], [8.411, 3.083, -16.751], [2.768, 0.347, -16.7], [5.83, 6.191, -16.577], [2.955, 3.408, -14.354], [0.14, 3.599, -14.057], [5.694, 0.448, -14.084], [3.077, 0.83, -14.13], [6.053, 3.841, -13.79], [5.93, 6.502, -13.813], [3.296, 6.846, -13.719], [-0.065, 6.287, -13.405], [0.604, 1.108, -13.168], [5.593, 2.482, -11.392], [3.13, 1.733, -11.644], [6.31, 6.596, -11.443], [2.058, 6.407, -11.401], [2.205, 4.067, -10.166], [6.452, 4.463, -9.859], [6.504, 0.189, -10.071], [2.223, -0.08, -9.905], [0.078, 4.305, -8.511], [4.24, 4.358, -8.421], [8.654, 0.052, -8.47], [4.416, 8.624, -8.407], [4.331, 6.49, -6.863], [4.328, 2.16, -6.909], [0.011, 6.505, -6.958], [0.002, 2.187, -6.902], [6.504, 2.168, -5.366], [6.504, 6.504, -5.366], [2.168, 2.168, -5.366], [2.168, 6.504, -5.366], [6.504, 4.336, -3.833], [6.504, 8.672, -3.833], [2.168, 4.336, -3.833], [2.168, 8.672, -3.833], [0.0, 0.0, -2.3], [0.0, 4.336, -2.3], [4.336, 0.0, -2.3], [4.336, 4.336, -2.3], [0.0, 2.168, -0.766], [0.0, 6.504, -0.766], [4.336, 2.168, -0.766], [4.336, 6.504, -0.766], [2.168, 6.504, 0.766], [2.168, 2.168, 0.766], [6.504, 6.504, 0.766], [6.504, 2.168, 0.766], [2.168, 8.672, 2.3], [2.168, 4.336, 2.3], [6.504, 8.672, 2.3], [6.504, 4.336, 2.3], [4.336, 4.336, 3.833], [4.336, 0.0, 3.833], [0.0, 4.336, 3.833], [0.0, 0.0, 3.833], [4.336, 6.504, 5.366], [4.336, 2.168, 5.366], [0.0, 6.504, 5.366], [0.0, 2.168, 5.366], [6.516, 2.242, 6.933], [6.472, 6.556, 6.894], [2.164, 2.184, 6.911], [2.202, 6.435, 6.876], [6.615, 8.719, 8.448], [2.295, 8.622, 8.361], [1.957, 4.334, 8.493], [6.495, 4.433, 8.506], [4.197, 4.242, 9.859], [0.148, 7.92, 9.743], [4.452, 8.58, 9.985], [8.557, 5.48, 9.945], [4.268, 2.13, 11.6], [4.38, 6.255, 11.702], [7.073, 2.911, 12.096], [1.315, 0.256, 12.05], [6.947, 8.091, 12.29], [6.983, 5.535, 12.575], [0.884, 4.978, 12.455], [2.385, 6.914, 13.506], [8.145, 1.093, 13.85], [4.019, 8.56, 14.885], [1.111, 2.82, 15.027], [6.992, 5.742, 15.113], [0.678, 7.908, 15.266], [3.462, 5.171, 15.229], [6.48, 1.951, 15.619], [5.083, 6.778, 16.559], [7.949, 3.846, 16.62], [2.237, 0.976, 16.615], [0.913, 5.492, 17.891], [3.833, 2.646, 17.98], [6.696, 8.404, 17.951], [3.329, 7.877, 18.228], [6.098, 4.959, 18.269], [0.421, 2.017, 18.24], [7.825, 6.543, 19.638], [1.973, 3.689, 19.627], [4.887, 0.835, 19.635]]}}, {"contact_face": "(01-11)", "contact_strains_percent": [3.3, -5.9], "area_angstrom2": 75.2, "formula": "Ga37Ir13Sb32Te30", "electron_barrier_eV": 0.6, "hole_barrier_eV": -0.07, "interface_energy_J_per_m2": 0.82, "rough_electron_barriers_at_the_semiconductors_upper_and_lower_faces_from_the_field_in_its_middle_eV": [0.8, 0.41], "k_mesh": [4, 4, 1], "largest_force_eV_per_angstrom": 0.116, "relaxation_settled": true, "thickest_mixed_layer_angstrom": 3.1, "contact_atoms": 43, "contact_atoms_over_3.6_angstrom_from_the_semiconductors": 22, "structure_from_the_learned_potential": {"lattice_angstrom": [[8.672, 0.0, 0.0], [0.0, 8.672, 0.0], [1.282, -2.779, 41.874]], "species": ["Te", "Ga", "Ir", "Ir", "Ir", "Te", "Te", "Te", "Te", "Te", "Te", "Te", "Te", "Ir", "Ir", "Ga", "Ga", "Ga", "Ga", "Sb", "Sb", "Sb", "Sb", "Ga", "Ga", "Ga", "Ga", "Sb", "Sb", "Sb", "Sb", "Ga", "Ga", "Ga", "Ga", "Sb", "Sb", "Sb", "Sb", "Ga", "Ga", "Ga", "Ga", "Sb", "Sb", "Sb", "Sb", "Ga", "Ga", "Ga", "Ga", "Sb", "Sb", "Sb", "Sb", "Ga", "Ga", "Ga", "Ga", "Sb", "Sb", "Sb", "Sb", "Ga", "Ga", "Ga", "Ga", "Sb", "Sb", "Sb", "Sb", "Ga", "Ga", "Ga", "Ga", "Sb", "Sb", "Sb", "Sb", "Ga", "Ga", "Ga", "Ir", "Te", "Te", "Te", "Ir", "Te", "Te", "Te", "Ga", "Te", "Ir", "Ir", "Te", "Ir", "Te", "Te", "Te", "Te", "Te", "Te", "Ir", "Ir", "Ir", "Te", "Te", "Te", "Te", "Te", "Te", "Te"], "cartesian_positions_angstrom": [[8.11, 6.228, -21.558], [5.489, 9.32, -14.892], [6.187, 7.564, -16.679], [0.421, 4.552, -16.806], [3.372, 1.717, -17.398], [3.067, 4.202, -16.511], [8.838, 7.143, -16.107], [2.864, 1.09, -14.867], [6.133, 6.819, -14.007], [8.626, 0.871, -13.099], [2.849, 6.249, -13.545], [0.323, 4.204, -14.183], [5.497, 3.038, -13.623], [2.91, 3.541, -13.872], [0.102, 6.764, -13.383], [6.752, 1.994, -11.514], [2.082, 2.301, -11.875], [1.617, 6.567, -11.274], [7.41, 6.456, -11.36], [6.471, 8.555, -9.96], [6.631, 4.262, -10.012], [2.217, 0.169, -10.058], [2.027, 4.297, -9.969], [4.294, 8.615, -8.414], [8.708, 0.088, -8.51], [4.31, 4.306, -8.563], [8.671, 4.338, -8.306], [4.332, 6.436, -6.918], [4.342, 2.162, -6.935], [0.009, 6.583, -6.911], [-0.003, 2.16, -6.853], [6.504, 2.168, -5.366], [6.504, 6.504, -5.366], [2.168, 2.168, -5.366], [2.168, 6.504, -5.366], [6.504, 4.336, -3.833], [6.504, 8.672, -3.833], [2.168, 4.336, -3.833], [2.168, 8.672, -3.833], [0.0, 0.0, -2.3], [0.0, 4.336, -2.3], [4.336, 0.0, -2.3], [4.336, 4.336, -2.3], [0.0, 2.168, -0.766], [0.0, 6.504, -0.766], [4.336, 2.168, -0.766], [4.336, 6.504, -0.766], [2.168, 6.504, 0.766], [2.168, 2.168, 0.766], [6.504, 6.504, 0.766], [6.504, 2.168, 0.766], [2.168, 8.672, 2.3], [2.168, 4.336, 2.3], [6.504, 8.672, 2.3], [6.504, 4.336, 2.3], [4.336, 4.336, 3.833], [4.336, 0.0, 3.833], [0.0, 4.336, 3.833], [0.0, 0.0, 3.833], [4.336, 6.504, 5.366], [4.336, 2.168, 5.366], [0.0, 6.504, 5.366], [0.0, 2.168, 5.366], [6.51, 2.15, 6.93], [6.524, 6.505, 6.895], [2.153, 2.2, 6.92], [2.153, 6.464, 6.913], [2.108, 8.663, 8.378], [6.537, 8.638, 8.45], [6.571, 4.354, 8.434], [2.121, 4.337, 8.511], [4.281, 8.523, 9.855], [4.397, 4.552, 9.914], [0.029, 8.512, 10.055], [8.616, 4.437, 10.187], [4.532, 2.171, 11.136], [0.122, 2.077, 11.592], [3.917, 6.557, 11.55], [0.085, 6.547, 11.843], [6.236, 7.043, 12.723], [6.44, 1.306, 12.781], [2.598, 2.174, 12.849], [5.932, 8.777, 14.872], [6.004, 6.096, 15.211], [3.227, 0.272, 14.698], [-0.143, 8.708, 15.368], [2.896, 2.964, 15.203], [5.498, 2.714, 15.379], [3.116, 5.578, 15.555], [0.358, 2.979, 14.884], [0.599, 6.389, 17.932], [5.868, 0.106, 17.637], [-0.18, 8.661, 18.015], [5.71, 2.745, 18.091], [3.099, 3.05, 17.886], [2.902, 5.677, 18.193], [5.543, 5.344, 18.864], [-0.408, 2.624, 17.702], [2.481, 8.411, 18.731], [5.593, 2.542, 20.821], [-0.366, 8.505, 20.748], [2.727, 5.65, 20.828], [5.196, 5.096, 21.538], [-0.694, 2.23, 21.979], [2.208, 8.15, 21.437], [-1.315, 7.55, 24.488], [4.873, 7.807, 21.845], [7.585, 4.799, 22.589], [2.076, 1.908, 22.439], [4.869, 4.923, 24.231], [-0.914, 2.128, 24.66], [2.023, 7.87, 24.116]]}, "structure_relaxed_in_r2scan": {"lattice_angstrom": [[8.672, 0.0, 0.0], [0.0, 8.672, 0.0], [0.851, -3.336, 41.659]], "species": ["Te", "Ga", "Ir", "Ir", "Ir", "Te", "Te", "Te", "Te", "Te", "Te", "Te", "Te", "Ir", "Ir", "Ga", "Ga", "Ga", "Ga", "Sb", "Sb", "Sb", "Sb", "Ga", "Ga", "Ga", "Ga", "Sb", "Sb", "Sb", "Sb", "Ga", "Ga", "Ga", "Ga", "Sb", "Sb", "Sb", "Sb", "Ga", "Ga", "Ga", "Ga", "Sb", "Sb", "Sb", "Sb", "Ga", "Ga", "Ga", "Ga", "Sb", "Sb", "Sb", "Sb", "Ga", "Ga", "Ga", "Ga", "Sb", "Sb", "Sb", "Sb", "Ga", "Ga", "Ga", "Ga", "Sb", "Sb", "Sb", "Sb", "Ga", "Ga", "Ga", "Ga", "Sb", "Sb", "Sb", "Sb", "Ga", "Ga", "Ga", "Ir", "Te", "Te", "Te", "Ir", "Te", "Te", "Te", "Ga", "Te", "Ir", "Ir", "Te", "Ir", "Te", "Te", "Te", "Te", "Te", "Te", "Ir", "Ir", "Ir", "Te", "Te", "Te", "Te", "Te", "Te", "Te"], "cartesian_positions_angstrom": [[8.411, 7.315, -21.761], [5.363, 9.646, -14.092], [6.515, 7.465, -16.756], [0.891, 4.496, -16.709], [3.741, 1.612, -17.499], [3.519, 4.13, -16.6], [9.079, 7.128, -16.057], [2.772, 1.123, -15.033], [6.01, 6.978, -14.154], [8.462, 0.84, -13.186], [2.632, 6.297, -13.623], [-0.046, 4.196, -14.236], [4.787, 3.342, -12.84], [2.493, 3.651, -14.236], [-0.064, 6.768, -13.416], [6.815, 1.788, -11.33], [2.01, 2.585, -11.976], [1.506, 6.643, -11.304], [7.38, 6.371, -11.354], [6.427, 8.382, -9.84], [6.654, 4.171, -10.02], [2.186, 0.28, -10.194], [2.08, 4.402, -9.986], [4.18, 8.624, -8.43], [8.738, 0.069, -8.516], [4.352, 4.309, -8.56], [8.705, 4.304, -8.322], [4.321, 6.444, -6.925], [4.335, 2.164, -6.945], [0.023, 6.555, -6.925], [-0.001, 2.135, -6.857], [6.504, 2.168, -5.366], [6.504, 6.504, -5.366], [2.168, 2.168, -5.366], [2.168, 6.504, -5.366], [6.504, 4.336, -3.833], [6.504, 8.672, -3.833], [2.168, 4.336, -3.833], [2.168, 8.672, -3.833], [0.0, 0.0, -2.3], [0.0, 4.336, -2.3], [4.336, 0.0, -2.3], [4.336, 4.336, -2.3], [0.0, 2.168, -0.766], [0.0, 6.504, -0.766], [4.336, 2.168, -0.766], [4.336, 6.504, -0.766], [2.168, 6.504, 0.766], [2.168, 2.168, 0.766], [6.504, 6.504, 0.766], [6.504, 2.168, 0.766], [2.168, 8.672, 2.3], [2.168, 4.336, 2.3], [6.504, 8.672, 2.3], [6.504, 4.336, 2.3], [4.336, 4.336, 3.833], [4.336, 0.0, 3.833], [0.0, 4.336, 3.833], [0.0, 0.0, 3.833], [4.336, 6.504, 5.366], [4.336, 2.168, 5.366], [0.0, 6.504, 5.366], [0.0, 2.168, 5.366], [6.512, 2.166, 6.943], [6.526, 6.516, 6.898], [2.152, 2.224, 6.907], [2.151, 6.47, 6.91], [2.122, 8.687, 8.351], [6.553, 8.648, 8.466], [6.569, 4.375, 8.455], [2.114, 4.348, 8.517], [4.276, 8.566, 9.845], [4.376, 4.6, 9.927], [0.073, 8.518, 10.039], [8.624, 4.46, 10.186], [4.533, 2.21, 11.153], [0.099, 2.092, 11.595], [3.908, 6.612, 11.583], [0.185, 6.566, 11.842], [6.297, 7.109, 12.617], [6.422, 1.218, 12.74], [2.561, 2.265, 12.829], [5.953, 8.862, 14.943], [6.034, 6.176, 15.097], [3.292, 0.354, 14.739], [-0.092, 8.749, 15.282], [2.968, 3.001, 15.182], [5.569, 2.826, 15.372], [3.169, 5.645, 15.421], [0.414, 3.014, 14.92], [0.686, 6.346, 17.824], [5.932, 0.188, 17.671], [-0.075, 8.652, 17.94], [5.752, 2.855, 18.112], [3.148, 3.064, 17.87], [3.056, 5.696, 18.036], [5.683, 5.485, 18.797], [-0.384, 2.541, 17.721], [2.624, 8.409, 18.473], [5.764, 2.687, 20.793], [-0.16, 8.574, 20.593], [2.86, 5.66, 20.663], [5.329, 5.266, 21.573], [-0.384, 2.378, 21.638], [2.381, 8.194, 21.178], [-1.577, 6.796, 25.124], [5.004, 7.916, 21.721], [7.839, 4.952, 22.435], [2.133, 1.902, 22.364], [4.859, 4.33, 24.001], [-0.841, 1.616, 24.129], [1.969, 7.412, 23.691]]}}], "notes_on_the_results": {"notes": ["the chemical potentials given are in the middle of the range that the two crystals allow; the search could add or remove atoms at those, as if from a reservoir, and the interface energy includes what that gained; had the two crystals been their only source, with pure elements left over, the same cells would give about 0.9 J/m², or less if those elements reacted in turn", "at hole barriers under −0.07 eV the Fermi level is inside r²SCAN's own valence band, whose holes may hold the barrier up", "in 1 of its 3 cells the two crystals have mixed, so the interface isn't abrupt: the barrier there is that of the mixed layer found, and not of the contact's own crystal and face, and the interface energy includes the heat of that reaction, as far as this thin cell and short search let it go", "the calculated gap is 0.2 to 0.4 eV narrower than the measured one"]}, "run_times": ["structure search with the learned potential PET-MAD, 3 runs (102 to 156 atoms): 473 to 666 s each on 16 vCPUs (AMD EPYC).", "r²SCAN relaxation in our DFT code (156 atoms): 395 s on 60 vCPUs (AMD EPYC).", "r²SCAN single point in our DFT code (156 atoms): 361 s on 60 vCPUs (AMD EPYC).", "r²SCAN relaxation in our DFT code, 2 runs (102 to 112 atoms): 204 to 821 s each on 16 vCPUs (Intel Xeon).", "r²SCAN single point in our DFT code, 2 runs (102 to 112 atoms): 187 to 275 s each on 16 vCPUs (AMD EPYC)."]}